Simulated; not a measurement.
{"formula": "Zr6SbN", "space_group": "R-3", "property": "electric field gradients and quadrupole couplings", "method": {"name": "r²SCAN", "program": "dft", "known_error": "In our tests on 74 crystals, 83 quadrupole couplings of various elements lay typically 10% from the measured ones, and within 25% four times in five, though small ones can be far off."}, "notes": ["The gradients are for atoms at rest. Vzz is the tensor's principal value of largest size. A coupling is the size of eQVzz/h, for the isotope's tabulated quadrupole moment Q (Stone, IAEA, INDC(NDS)-0833, 2021).", "Spin–orbit coupling is left out, which can move the gradients at and beside Sb. In our tests it moved some heavy elements' by next to nothing, and Bi's in Bi₂Se₃ by over half."], "caution": "Some of these results are doubtful; see the notes after them.", "values": {"sites": {"Zr": {"Vzz_1e21_V_per_m2": 7.54, "asymmetry": 0.75, "isotope": "91Zr", "quadrupole_coupling_size_MHz": 32.1, "highest_NQR_line_MHz": 8.84}, "Sb": {"Vzz_1e21_V_per_m2": 6.62, "asymmetry": 0.0, "Vzz_axis": "along c", "isotope": "121Sb", "quadrupole_coupling_size_MHz": 87.0, "highest_NQR_line_MHz": 26.1}, "N": {"Vzz_1e21_V_per_m2": 0.8, "asymmetry": 0.0, "isotope": "14N", "quadrupole_coupling_size_MHz": 0.396, "highest_NQR_line_MHz": 0.297}}}, "structure": {"cell": {"a": 8.611, "c": 7.642}, "sites": [["Zr", "18f", 0.0808, 0.5016, 0.3214], ["Sb", "3a", 0, 0, 0], ["N", "3b", 0, 0, 0.5]], "relaxed_in": "r²SCAN", "starting_structure": "a calculated one from the Alexandria database"}, "ground_state": {"method": "r²SCAN", "program": "dft", "energy_above_hull_meV_per_atom": 92, "magnetic_order": "none"}, "notes_on_the_results": {"notes": ["By Löwdin's projections, Sb's p orbital along the axis of Vzz holds 1.24 electrons, and the two across it 1.25 each on average. These counts move charge from anions to cations, so they compare only between sites with like neighbours, and to about 0.03 electron. In our tests an imbalance of under 0.2 electron followed the gradient poorly.", "At Zr and N, a coarser mesh of k-points may change the gradient by up to a quarter, or by 0.04 × 10²¹ V/m² where it is small."]}, "run_times": {"this_property": ["r²SCAN single point with electric field gradients, 2 runs (8 atoms): 9 s (1,280 k-points) and 17 s (2,500 k-points) on 16 vCPUs (AMD EPYC).", "r²SCAN single point (8 atoms, 540 k-points): 32 s on 4 vCPUs (Intel Xeon).", "Together these used 9.1 vCPU-minutes."]}}